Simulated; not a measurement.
{"formula": "YB3O6", "space_group": "Ibam", "property": "point defect", "of": {"defect": "N on O's site", "site": ["O", "16k", 0.1529, 0.3997, 0.1519]}, "method": {"name": "r²SCAN supercell at one k-point, searched from several starting structures in PBEsol, relaxed in VASP, given its energies by single points in our DFT code, corrected for its size, and set against HSE06's band edges", "program": "VASP 6.6.1 for the supercells' structures, with our DFT code for their energies, our DFT code for the band edges and the permittivity, and pydefect 0.10.1 for the correction", "known_error": "Twenty-four acceptors' levels were 0.26 eV from measured ones on average, and mostly too deep; formation energies were 0.5 eV off for Schottky and Frenkel pairs, nearly all in halides, and a like calculation of neutral oxygen vacancies was 0.8 eV off. All those tests but the oxygen vacancies' had VASP's energies for the supercells, and not our DFT code's. The cells weren't relaxed again in our DFT code, which would usually change the energies only slightly. A capture's relaxation and emission peak are more sensitive to that."}, "notes": ["The remaining notes are on the crystal's structure and ground state.", "The gap in r²SCAN is typically 20 to 30% too narrow, by our tests."], "caution": "Some of these results are doubtful; see the notes after them.", "values": {"host_band_gap_eV": 6.93, "stable_charges": null, "transition_levels": [{"charges": "+2/+1", "above_valence_band_eV": null, "below_conduction_band_eV": null}, {"charges": "+1/0", "above_valence_band_eV": null, "below_conduction_band_eV": null}, {"charges": "0/-1", "above_valence_band_eV": 2.83, "below_conduction_band_eV": 4.09}], "formation_energy_with_fermi_level_at_valence_band_top_eV": {"+3": null, "+2": null, "+1": null, "0": 2.58, "-1": 5.41}, "formation_energy_with_fermi_level_in_mid_gap_eV": 1.95, "growth_for_these_energies": {"favours_the_defect": "most", "chemical_potentials_from_elements_at_0_K_eV": {"N": -1.03, "O": -3.11}, "in_equilibrium_with": ["N₂ gas at 1000 K and 1 bar", "solid YBO₃ from the Materials Project", "solid YB₅O₉ from the Materials Project", "solid BN from the Materials Project"]}, "unpaired_electrons": {"+2": null, "+1": 0, "0": 1, "-1": 0}, "capture_of_a_carrier": {"charge_before": 0, "captures": "electron", "zero_phonon_line_eV": 4.09, "relaxation_energy_eV": 1.45, "mean_phonon_energy_meV": 101, "huang_rhys_factor": null, "classical_barrier_to_nonradiative_capture_eV": 1.21, "emission_peak_if_radiative_eV": 2.65, "emission_width_at_300_K_eV": 0.92}}, "structure": {"cell": {"a": 6.062, "b": 8.327, "c": 7.759}, "sites": [["Y", "4a", 0, 0, 0.25], ["B", "4b", 0.5, 0, 0.25], ["B", "8j", 0.1199, 0.3142, 0], ["O", "8j", 0.0664, 0.1588, 0], ["O", "16k", 0.1529, 0.3997, 0.1519]], "relaxed_in": "r²SCAN", "starting_structure": "a calculated one from the Materials Project"}, "ground_state": {"method": "r²SCAN", "program": "our DFT code", "energy_above_hull_meV_per_atom": 0, "magnetic_order": "none"}, "notes_on_the_results": {"notes": ["Charges from +3 to −1 were calculated, in a supercell of 80 atoms whose images lie 9.8 Å apart. There, at one mean-value k-point, away from Γ, VASP relaxed 19 defect structures with PBEsol, and then, with r²SCAN, the best at each charge that the defect held. A relaxation stops, often at its first step in the second functional, once it is predicted to gain under 4 meV more in the first or 8 meV in the second, and that gain is counted. One that runs out of steps may have up to 50 meV left. The size correction (after Kumagai and Oba) uses a static permittivity of 7.4 to 8.9 by axis. Of three sites it is on the one that is lowest at a charge of −1, by 0.00 and 0.39 eV in PBEsol. Its other charges were started only there, and on another site its levels may differ.", "Aligned by the mean electrostatic potential, HSE06's valence-band top lies 0.90 eV below r²SCAN's, and its conduction-band bottom 0.40 eV above r²SCAN's, whose gap is 5.63 eV with the supercell's settings. Unless it is said below, a deep level stays put while those edges move, so its depth changes by that edge's shift.", "The formation energies and levels are from single points in our DFT code with r²SCAN, at the same k-point, on the structures that VASP relaxed: the perfect cell's and the defect's at charges of +3, +2, +1, 0 and −1. The elements' energies are our DFT code's too, as the chemical potentials are. The structures, the spins, the orbitals that decide which states count and the relaxation that follows a capture are VASP's. So are r²SCAN's own gap and band edges above, and the energy by which the perfect crystal traps a carrier, which therefore compares only roughly with the energies here.", "At a charge of −1, it has 2 B at 1.41 to 1.47 Å, where O had 2 B at 1.39 to 1.46 Å, and lies 0.4 Å off the site. At a charge of 0, with one unpaired electron and 71% of the atoms' spin on one N, it has 2 B at 1.42 to 1.50 Å, where O had 2 B at 1.39 to 1.46 Å. At a charge of +2, with one unpaired electron and 82% of the atoms' spin on one N and one O, it has 1 O at 1.37 Å and 2 B at 1.47 to 1.57 Å, where O had 2 B at 1.39 to 1.46 Å, and one O atom has moved 1.0 Å towards the defect's site.", "At a charge of +3 it or the atoms near it can rearrange, but the best such structure that was found didn't come out stable: it has 1 O at 1.25 Å and 2 B at 1.49 to 1.58 Å, where O had 2 B at 1.39 to 1.46 Å, and lies 0.3 Å off the site, and one O atom has moved 1.5 Å towards the defect's site.", "At a charge of 0 the defect can capture an electron from the conduction-band bottom, which frees 4.09 eV. The atoms then move, by 6.6 amu^½ Å in mass-weighted distance, and give 1.45 eV to phonons, so the emission peaks at 2.65 eV. Of that relaxation, 0.48 eV is the correction for the cell's size, mostly for the ions' polarisation beyond it. The motion and its forces are only those within the cell. By the forces that set off that motion, the phonons' mean energy is 101 meV, and so the Huang–Rhys factor is 14. That makes the band 0.90 eV wide at half its height in the cold, and 0.92 eV at 300 K. The two states' parabolas cross 1.2 eV up, which is the classical barrier to capture without light. Any error in HSE06's gap passes into these energies. Stiff modes rule the phonons' mean energy, and far softer ones the atoms' motion, so that Huang–Rhys factor can't be trusted. The electron is taken from its band's edge, though by this method it first traps itself in this crystal, by 0.37 eV, which would lower the zero-phonon line by as much. In our tests in GaN, this method's emission peaks were 0.15 to 0.9 eV too low.", "The closed shell at a charge of +1 came out unstable beside a stable open one, from whose structure it wasn't started. So a lower form or spin of it may have been missed, and its energy and levels aren't settled.", "These numbers aren't settled, and are only for information. With the Fermi level at the valence-band top, the formation energy came out at 1.85 eV at a charge of +1.", "N₂ and O₂ are taken as no richer than at 1000 K and 1 bar, and all else is at 0 K. With the Fermi level less than 1.52 eV below the conduction-band bottom its energy is below zero, so it would form until it had pushed the Fermi level back.", "The size correction reaches 1.9 eV, so the energy at a charge of +3 is less sure. Its structure at a charge of +1 isn't described here, and may differ by bonds that are broken or made. Only the nearest neighbours are listed, so longer bonds may be left out. HSE06 often makes so wide a gap too narrow, by a few tenths of an eV or, in the widest, by over 2 eV, so levels may lie further from one edge or both than is given, and one just inside the true gap may be missed. The edges' error also passes into the formation energies of charged states, and of those with a shallow or localised carrier.", "Another form of this crystal is 1 meV per atom lower, so this one may be unstable to a distortion that this supercell can't hold.", "With two or more holes, this defect may have a lower structure than the search found, since the atoms around it can then bond or move in more ways than were tried. So the values that this is likeliest to change aren't given, and the others are for the structures that were found.", "The remaining notes are on the crystal's structure and ground state.", "The crystal's relaxation began in space group C2/c with 20 atoms in the primitive cell, and ended within 0.03 Å of the higher symmetry of space group Ibam."]}, "run_times": {"this_property": ["Our DFT code, r²SCAN single point (20 atoms, 45 k-points): 13 s on 4 vCPUs (Intel Xeon).", "Our DFT code, r²SCAN single point (20 atoms, 6×6×6 k-mesh): 7 s on 16 vCPUs (AMD EPYC).", "Our DFT code, HSE06 single point with band energies (20 atoms, 3×3×3 k-mesh, bands at 1 k-point): 21 s on 16 vCPUs (AMD EPYC).", "Our DFT code, r²SCAN single point with band energies (20 atoms, 100 k-points, bands at 4 k-points): 10 s on 4 vCPUs (Intel Xeon).", "Our DFT code, r²SCAN DFPT Γ-point phonons, permittivity and Born charges with their ground state (20 atoms, 45 k-points, further k-points of its own for the field's response): 19 s on 16 vCPUs (AMD EPYC).", "pydefect, finite-size charge corrections, 21 runs: 2 to 4 s each on 4 vCPUs (AMD EPYC), summing to 60 s.", "Our DFT code, r²SCAN single point, 6 runs (80 atoms, 1 k-point): from 11 s (charged cell) to 33 s on 4 vCPUs (Intel Xeon), summing to 2.1 min.", "Its runs, timed or not, include those on the perfect crystal, and any on an element, but not those behind its hull of competing phases."]}}